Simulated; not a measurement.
{"material": "amorphous SiO₂/largely crystalline HfO₂ with an oxide layer of 75% Mo and 25% Ti", "family": "dipole layers between amorphous silica and largely crystalline hafnia", "design": {"dopant": "Mo", "codopant": "Ti", "share": 25}, "added_cations_1e14_per_cm2": {"Mo": 5.44, "Ti": 1.81}, "method": "Learned potentials made this structure. NEP89 quenched the two films, and PET-MAD relaxed them, and then, with every mass set to 25 u, melted the middle of the stack at 5000 K, held it at 3200 K for 4.5 ps, cooled it to 1400 K in 9 ps and then to 100 K, and relaxed it. r²SCAN at 500 eV (PAW, Γ point, dipole correction) then relaxed it for up to 12 steps, towards 0.12 eV/Å. Atoms tagged 0 stayed where the potentials put them, and those tagged 2 moved as one body. The undoped stacks' and crystalline oxides' values were calculated beforehand in the DFT code, with the same PAW files. A threshold shift is the vacuum step of a blank, which is the same stack with a layer of HfO₂, less this stack's.", "check_against_measurements": "This method missed its check: for six elements, differences between mean shifts were 0.32 V off, where 0.25 was allowed and predicting no change gives 0.44. That supports a large change's direction, and not its size. The other quantities are unchecked. No measured shift was compared for Mo. Measured with Ti alone, in other stacks: about +0.25 V for 1 nm of its oxide (Maeng et al., Applied Physics Letters 96, 082905, 2010).", "limits": "There is no silicon channel, gate metal or fixed charge, and the layer was put at the interface by hand. The potentials have no explicit long-range electrostatics. PET-MAD's energies favour large dipoles more than r²SCAN's do, so it probably exaggerates differences between layers. The slab's free faces can set its gap. The melt's height is fixed by an assumed volume for each oxide, which the added thickness mostly repeats.", "note": "This is one small glass. Its step scatters from glass to glass by 0.6 to 1.2 V, depending on the layer, so only the mean of many is a prediction. A state's shares are as the DFT code divides it among the atoms, and another division would give other shares.", "zero_of_the_shifts": "The blank only adds HfO₂ to HfO₂, which should shift nothing, yet its vacuum step lies 0.26 ± 0.05 V from that of the stack with no layer, for an unknown cause. So the zero of these shifts is unsure by about that much, and those from the blank were mostly more negative than the measured ones.", "threshold_shift_of_all_cells_V": {"mean": -0.298, "standard_error": 0.073, "cells": 119, "mean_from_the_stack_with_no_layer": -0.015}, "r2SCAN": {"vacuum_step_hafnia_less_silica_eV": -0.896, "slab_gap_eV": 2.427, "highest_filled_state_shares": {"Si": 0.0, "O": 0.96, "Hf": 0.04, "Mo": 0.0, "Ti": 0.0}, "lowest_empty_state_shares": {"Si": 0.02, "O": 0.38, "Hf": 0.03, "Mo": 0.56, "Ti": 0.02}, "threshold_shift_V": -0.371, "largest_force_left_eV_per_angstrom": 0.113, "dopants": {"Mo": {"effective_coordination_number": 4.06, "oxygen_bond_angstrom": 1.798, "share_of_its_oxygens_on_Si": 0.18, "share_of_its_oxygens_on_Hf": 0.43}, "Ti": {"effective_coordination_number": 4.0, "oxygen_bond_angstrom": 1.829, "share_of_its_oxygens_on_Si": 0.11, "share_of_its_oxygens_on_Hf": 0.33}}, "Si_O_Si_bridges": 45, "oxygens_on_one_Si": 6, "O_O_bonds": 0}, "structure_from_the_learned_potentials": {"cell_angstrom": [10.5, 10.5, 30.0], "elements": "Si O Si O O O O O O Si O O Si O O O Si O O O Si O O O Si O O O O O Si O Si Si Si Si Si Si O O O O O Si Si O O O Si O O Si O Si Si O O Si O Si O O O O Si O O O O O Si O O O O Hf O O O O Hf O O Hf O Hf Hf O O O O O Hf O Hf O Hf O Hf Hf Hf O Hf O Hf O Hf O Hf O O Hf O O Hf O Hf O O O O O O Hf Hf Hf Hf O O O O Hf O O O O O O O O O Hf O O Mo O O O O Ti Mo O O O O O Mo O Mo O O Mo O O O O Mo O O O O Ti O O", "tags": "110101100111101110000000111110101111000111001001001010011001101110010001122221121222121211112112111212122211222112112211121112211222222211112212111111111111111111111111111111", "positions_angstrom": [[8.495, 2.572, 11.664], [6.434, 0.141, 14.137], [9.562, 9.841, 6.377], [10.075, 7.722, 11.632], [8.583, 8.67, 5.769], [10.045, 2.882, 11.64], [1.821, 1.672, 11.98], [3.155, 3.699, 7.932], [9.185, 4.072, 5.672], [3.018, 5.057, 11.309], [2.336, 0.164, 9.953], [0.174, 10.219, 11.233], [7.687, 8.507, 9.519], [2.905, 9.26, 7.665], [4.144, 8.876, 9.921], [4.726, 0.901, 10.698], [2.692, 9.239, 9.271], [1.441, 1.63, 7.368], [7.373, 2.01, 5.852], [2.531, 6.176, 7.382], [7.741, 3.559, 6.303], [5.068, 5.57, 7.662], [2.299, 7.861, 5.442], [6.284, 1.317, 8.123], [1.732, 0.126, 11.476], [1.296, 2.843, 9.643], [9.248, 8.959, 9.465], [3.919, 3.695, 11.519], [4.58, 0.844, 16.009], [8.574, 0.166, 7.394], [6.43, 9.17, 13.486], [7.752, 3.458, 7.959], [5.207, 9.825, 10.72], [6.953, 2.518, 9.03], [4.953, 2.481, 11.147], [6.726, 1.615, 13.587], [7.122, 0.737, 6.867], [2.515, 6.272, 5.765], [0.587, 4.054, 7.388], [0.947, 8.889, 14.344], [8.449, 6.304, 13.089], [3.357, 5.567, 9.799], [2.121, 0.061, 5.464], [1.067, 1.28, 5.799], [8.51, 7.543, 12.072], [4.037, 5.784, 5.288], [10.129, 0.573, 5.465], [1.383, 8.322, 9.716], [3.575, 5.255, 8.217], [0.416, 9.106, 6.889], [8.019, 2.1, 10.188], [7.108, 8.424, 6.468], [7.696, 3.896, 12.223], [5.492, 5.781, 6.102], [1.964, 9.177, 6.339], [6.654, 9.672, 9.979], [5.385, 9.228, 12.232], [1.657, 3.068, 8.104], [7.347, 8.009, 8.028], [1.081, 2.94, 11.235], [7.65, 7.352, 10.688], [6.373, 9.893, 6.309], [2.999, 6.425, 12.258], [1.554, 4.435, 11.636], [0.003, 8.794, 10.464], [0.985, 2.749, 5.09], [1.237, 5.369, 5.217], [5.74, 3.164, 9.887], [6.233, 7.219, 5.836], [6.572, 4.59, 5.776], [0.334, 4.105, 5.787], [7.902, 8.808, 12.884], [7.65, 6.837, 21.28], [2.398, 8.222, 23.09], [0.635, 3.289, 24.905], [4.147, 7.109, 23.376], [5.893, 5.702, 22.89], [0.643, 9.503, 21.012], [4.183, 9.621, 21.001], [7.652, 0.482, 24.842], [5.979, 0.179, 20.804], [4.143, 3.293, 24.903], [0.642, 0.48, 24.847], [4.141, 1.858, 23.378], [5.89, 1.568, 19.385], [0.647, 7.106, 23.383], [9.346, 5.462, 20.799], [7.639, 3.292, 24.901], [9.32, 3.962, 19.148], [6.676, 2.697, 14.8], [7.282, 3.09, 17.472], [2.139, 10.294, 16.614], [9.39, 4.442, 24.478], [0.55, 2.04, 18.239], [5.872, 5.469, 20.814], [2.386, 0.445, 22.893], [9.507, 0.29, 20.759], [8.593, 4.561, 15.145], [7.496, 2.893, 19.519], [2.389, 4.441, 24.478], [2.391, 0.212, 20.718], [5.891, 2.973, 23.083], [0.67, 8.087, 19.529], [4.14, 5.733, 24.844], [0.637, 1.855, 23.376], [4.154, 8.541, 24.905], [7.62, 8.044, 19.599], [0.745, 6.844, 21.195], [5.892, 4.443, 24.472], [7.647, 8.542, 24.902], [5.898, 8.225, 23.081], [4.267, 8.22, 19.497], [0.625, 4.391, 20.648], [9.39, 5.702, 22.897], [2.424, 5.459, 20.743], [4.522, 8.139, 17.28], [9.4, 9.694, 24.474], [9.401, 8.223, 23.089], [5.842, 4.091, 19.356], [0.661, 1.51, 21.136], [5.96, 9.337, 19.27], [0.652, 8.538, 24.91], [7.783, 9.547, 20.958], [4.235, 2.85, 19.598], [1.955, 6.208, 16.82], [7.643, 1.858, 23.372], [5.9, 9.691, 24.473], [9.641, 9.453, 19.044], [2.266, 2.47, 16.018], [5.895, 0.449, 22.89], [7.638, 5.734, 24.85], [7.647, 7.108, 23.377], [4.144, 0.482, 24.846], [2.388, 2.97, 23.093], [9.396, 0.448, 22.886], [2.384, 5.697, 22.895], [9.375, 6.856, 19.347], [7.66, 4.352, 21.002], [7.841, 8.662, 17.514], [4.031, 6.899, 21.125], [0.641, 5.73, 24.855], [2.399, 9.691, 24.478], [7.732, 1.621, 21.24], [9.389, 2.976, 23.084], [0.608, 3.643, 18.737], [3.657, 8.115, 14.437], [5.649, 2.207, 12.559], [3.02, 1.215, 18.878], [7.086, 0.614, 16.832], [6.08, 2.281, 16.563], [5.237, 7.086, 16.037], [4.088, 4.355, 21.066], [6.023, 5.489, 14.331], [4.042, 1.626, 21.25], [4.487, 2.833, 17.453], [3.814, 5.88, 16.161], [8.468, 10.308, 17.534], [8.153, 1.481, 12.811], [2.313, 7.731, 13.504], [0.821, 7.865, 17.137], [2.418, 9.132, 19.289], [7.57, 4.866, 13.852], [2.371, 9.351, 12.315], [0.75, 4.695, 17.248], [6.499, 6.338, 16.828], [5.938, 6.865, 19.385], [3.166, 1.36, 16.912], [6.111, 8.154, 14.712], [2.297, 6.554, 18.917], [8.621, 1.108, 18.921], [1.644, 6.529, 14.7], [0.767, 9.347, 16.03], [9.726, 10.408, 16.262], [2.437, 3.884, 19.183]]}, "structure_after_r2SCAN": {"cell_angstrom": [10.5, 10.5, 30.0], "elements": "Si O Si O O O O O O Si O O Si O O O Si O O O Si O O O Si O O O O O Si O Si Si Si Si Si Si O O O O O Si Si O O O Si O O Si O Si Si O O Si O Si O O O O Si O O O O O Si O O O O Hf O O O O Hf O O Hf O Hf Hf O O O O O Hf O Hf O Hf O Hf Hf Hf O Hf O Hf O Hf O Hf O O Hf O O Hf O Hf O O O O O O Hf Hf Hf Hf O O O O Hf O O O O O O O O O Hf O O Mo O O O O Ti Mo O O O O O Mo O Mo O O Mo O O O O Mo O O O O Ti O O", "tags": "110101100111101110000000111110101111000111001001001010011001101110010001122221121222121211112112111212122211222112112211121112211222222211112212111111111111111111111111111111", "positions_angstrom": [[8.601, 2.557, 11.576], [6.664, 0.131, 14.12], [9.562, 9.841, 6.377], [10.161, 7.651, 11.533], [8.583, 8.67, 5.769], [10.139, 2.915, 11.635], [1.908, 1.692, 11.966], [3.155, 3.699, 7.932], [9.185, 4.072, 5.672], [3.136, 5.075, 11.322], [2.378, 0.209, 9.894], [0.281, 10.184, 11.257], [7.747, 8.533, 9.492], [2.905, 9.26, 7.665], [4.216, 8.923, 9.898], [4.78, 0.922, 10.705], [2.755, 9.266, 9.264], [1.441, 1.63, 7.368], [7.373, 2.01, 5.852], [2.531, 6.176, 7.382], [7.741, 3.559, 6.303], [5.068, 5.57, 7.662], [2.299, 7.861, 5.442], [6.284, 1.317, 8.123], [1.826, 0.158, 11.433], [1.338, 2.869, 9.65], [9.311, 8.995, 9.448], [4.04, 3.724, 11.554], [5.0, 1.208, 15.805], [8.574, 0.166, 7.394], [6.652, 9.203, 13.383], [7.752, 3.458, 7.959], [5.292, 9.86, 10.696], [6.998, 2.497, 9.027], [5.042, 2.484, 11.194], [6.902, 1.601, 13.53], [7.122, 0.737, 6.867], [2.515, 6.272, 5.765], [0.587, 4.054, 7.388], [1.254, 9.058, 14.245], [8.457, 6.27, 12.966], [3.403, 5.563, 9.794], [2.121, 0.061, 5.464], [1.067, 1.28, 5.799], [8.597, 7.502, 11.969], [4.037, 5.784, 5.288], [10.129, 0.573, 5.465], [1.464, 8.336, 9.707], [3.575, 5.255, 8.217], [0.416, 9.106, 6.889], [8.146, 2.078, 10.098], [7.108, 8.424, 6.468], [7.785, 3.849, 12.16], [5.492, 5.781, 6.102], [1.964, 9.177, 6.339], [6.731, 9.716, 9.94], [5.533, 9.27, 12.199], [1.657, 3.068, 8.104], [7.347, 8.009, 8.028], [1.174, 2.975, 11.244], [7.705, 7.338, 10.607], [6.373, 9.893, 6.309], [3.206, 6.455, 12.232], [1.673, 4.456, 11.656], [0.074, 8.79, 10.439], [0.985, 2.749, 5.09], [1.237, 5.369, 5.217], [5.843, 3.153, 9.941], [6.233, 7.219, 5.836], [6.572, 4.59, 5.776], [0.334, 4.105, 5.787], [8.09, 8.847, 12.717], [8.176, 7.211, 21.059], [2.924, 8.603, 22.86], [1.16, 3.67, 24.675], [4.672, 7.489, 23.147], [6.418, 6.083, 22.661], [1.154, 9.887, 20.789], [4.702, 9.989, 20.78], [8.177, 0.863, 24.612], [6.483, 0.56, 20.561], [4.668, 3.674, 24.673], [1.167, 0.861, 24.618], [4.666, 2.238, 23.148], [6.395, 1.925, 19.092], [1.172, 7.487, 23.153], [9.852, 5.834, 20.585], [8.164, 3.672, 24.671], [9.823, 4.297, 18.982], [7.07, 2.785, 14.645], [7.784, 3.439, 17.241], [2.578, 10.644, 16.365], [9.915, 4.822, 24.248], [1.055, 2.325, 18.085], [6.378, 5.827, 20.599], [2.911, 0.826, 22.663], [10.024, 0.679, 20.524], [8.895, 4.661, 15.036], [8.003, 3.271, 19.296], [2.914, 4.821, 24.248], [2.908, 0.562, 20.497], [6.416, 3.354, 22.853], [1.176, 8.456, 19.317], [4.665, 6.113, 24.614], [1.162, 2.236, 23.146], [4.679, 8.922, 24.675], [8.124, 8.411, 19.382], [1.256, 7.218, 20.984], [6.417, 4.823, 24.242], [8.172, 8.922, 24.673], [6.423, 8.606, 22.852], [4.777, 8.572, 19.288], [1.128, 4.751, 20.469], [9.915, 6.082, 22.667], [2.919, 5.815, 20.546], [4.95, 8.291, 17.108], [9.925, 10.074, 24.244], [9.926, 8.604, 22.86], [6.346, 4.45, 19.14], [1.178, 1.901, 20.901], [6.461, 9.702, 19.036], [1.177, 8.919, 24.68], [8.3, 9.93, 20.717], [4.734, 3.219, 19.372], [2.354, 6.491, 16.705], [8.168, 2.238, 23.142], [6.425, 10.071, 24.243], [10.178, 9.851, 18.816], [2.713, 2.852, 15.827], [6.42, 0.83, 22.661], [8.163, 6.115, 24.62], [8.172, 7.489, 23.147], [4.669, 0.863, 24.616], [2.914, 3.35, 22.863], [9.921, 0.829, 22.657], [2.909, 6.078, 22.665], [9.889, 7.229, 19.133], [8.16, 4.728, 20.792], [8.404, 8.981, 17.322], [4.541, 7.264, 20.907], [1.166, 6.111, 24.625], [2.924, 10.072, 24.248], [8.227, 2.001, 21.002], [9.914, 3.356, 22.855], [1.101, 3.932, 18.587], [3.957, 8.26, 14.325], [5.707, 2.162, 12.616], [3.516, 1.564, 18.663], [7.527, 0.893, 16.662], [6.525, 2.552, 16.502], [5.642, 7.12, 15.949], [4.594, 4.722, 20.845], [6.237, 5.45, 14.409], [4.596, 1.988, 21.014], [4.936, 3.193, 17.256], [4.171, 5.994, 16.086], [8.963, 10.657, 17.336], [8.253, 1.404, 12.649], [2.601, 7.85, 13.426], [1.287, 8.211, 17.012], [2.933, 9.491, 19.076], [7.742, 4.791, 13.833], [2.594, 9.425, 12.212], [1.163, 4.987, 17.104], [6.918, 6.446, 16.786], [6.456, 7.233, 19.19], [3.581, 1.699, 16.7], [6.429, 8.107, 14.555], [2.768, 6.895, 18.742], [9.12, 1.481, 18.692], [1.907, 6.701, 14.637], [1.174, 9.66, 15.884], [10.192, 10.803, 16.038], [2.923, 4.224, 18.993]]}, "run_times": ["melt and quench of 2 cells with the learned potential PET-MAD, 64 runs (174 atoms): 2,381 to 6,620 s each on 4 vCPUs (AMD EPYC, Intel Xeon).", "r²SCAN relaxation, 127 runs (174 atoms): 99 to 1,526 s each on 16 vCPUs (AMD EPYC, Intel Xeon).", "HSE06 single point, 4 runs (174 atoms): 614 to 946 s each on 16 vCPUs (AMD EPYC, Intel Xeon)."]}